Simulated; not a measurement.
{"formula": "MgNi2Sn", "space_group": "Fm-3m", "property": "dilute substitutional solute", "of": {"solute": "Rh"}, "method": {"name": "r²SCAN supercell, relaxed in a fixed cell and corrected for its strain", "program": "dft", "known_error": "In pure non-magnetic metals, plain r²SCAN missed 22 measured heats of solution by 0.13 eV on average and up to 0.5, 32 changes of volume by 0.6 Å³ and up to 3.8, with transition metals' the worst, and 18 bindings with a vacancy by 0.07 eV and up to 0.2, and all three heats at saturation were 0.3 to 0.7 eV too high; no compound was checked."}, "notes": ["One atom of Rh took the place of one of Ni or Mg or Sn in a supercell of 64 atoms that repeats every 10.6 Å, and the atoms were relaxed in the fixed cell. Each of three unlike sites was calculated.", "The values leave out spin–orbit coupling."], "structure": {"cell": {"a": 6.11}, "sites": [["Mg", "4a", 0, 0, 0], ["Ni", "8c", 0.25, 0.25, 0.25], ["Sn", "4b", 0.5, 0.5, 0.5]], "relaxed_in": "r²SCAN", "starting_structure": "a measured one from the Crystallography Open Database"}, "values": {"replaces": "Ni", "heat_of_solution_from_its_element_eV": -0.75, "chemical_potential_of_the_replaced_atom_for_that_heat_from_its_element_eV": -0.03, "heat_of_solution_at_saturation_eV": 0.12, "change_of_volume_Å3_per_solute_atom": 3.3}, "ground_state": {"method": "r²SCAN", "program": "dft", "energy_above_hull_meV_per_atom": 14, "magnetic_order": "none"}, "notes_on_the_results": {"notes": ["Its heat of solution on Ni is −0.75 eV, counted from fcc Rh (space group Fm-3m), so dissolving it gives off heat. That is for the growth of the host that favours the solute most, with a chemical potential, counted from the element at 0 K, of −0.03 eV for Ni, in equilibrium with solid MgNi₂ from the Materials Project, solid Ni₃Sn₂ from the Materials Project and solid Mg₂Ni₃Sn₂ from OQMD. The heat would be 0.14 eV on Mg and 0.70 eV on Sn, in the growth that favours each. At saturation the heat on Ni is 0.12 eV, with chemical potentials, counted from the elements at 0 K, of −0.88 eV for Rh and −0.03 eV for Ni, in equilibrium with solid MgNi₂ from the Materials Project, solid Ni₃Sn₂ from the Materials Project, solid Mg₂Ni₃Sn₂ from OQMD and solid Mg₂Rh₃Sn from OQMD. That heat depends on how stable solid Mg₂Ni₃Sn₂ and solid Mg₂Rh₃Sn really are, for which only a predicted structure was used. The higher the heat at saturation, the less dissolves.", "With the Rh on Ni, relaxing moves the nearest atoms: 4 Mg by 0.02 Å outwards; 4 Sn by 0.05 Å outwards; 6 Ni by 0.02 Å inwards. The Rh stays on the site, and as nearest neighbours has 4 Mg at 2.66 Å, 4 Sn at 2.69 Å and 6 Ni at 3.03 Å. By the cell's stress and the host's bulk modulus, each atom of Rh would swell the crystal by 3.3 Å³, or 23% of a mean atom's volume. The Rh has next to no moment.", "On Mg the Rh would change the volume by −4.3 Å³, and has 8 Ni at 2.68 Å and 6 Sn at 2.98 Å. On Sn it would change the volume by −6.0 Å³, and has 8 Ni at 2.62 Å and 6 Mg at 2.96 Å.", "No site between the atoms was calculated. Each cell was relaxed again after the Rh had been pushed 0.3 Å off its place, so that no symmetry could hold it. That gained no more than 0.02 eV. A lower form may still have been missed. Zero-point motion and the entropy of vibrations are left out."]}, "run_times": {"this_property": ["Choice of a supercell: 4 s on 16 vCPUs (Intel Xeon).", "r²SCAN single point, 3 runs (4 atoms, 3,456 k-points): 8 to 9 s each on 4 vCPUs (AMD EPYC), summing to 25 s.", "r²SCAN single point, 6 runs (64 atoms): from 23 s (3×3×3 k-mesh, spin-polarised) to 1.7 min (6×6×6 k-mesh) on 16 vCPUs (AMD EPYC), summing to 5.8 min.", "r²SCAN relaxation in a fixed cell, 9 runs (64 atoms, 3×3×3 k-mesh): from 14 s (4 steps) to 2.1 min (5 steps) on 16 vCPUs (AMD EPYC), summing to 7.8 min.", "Together these used 3.7 vCPU-hours.", "Its runs, timed or not, include those on the perfect crystal, but not any shared ones behind its elements' energies and its competing phases."]}}